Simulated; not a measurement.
{"formula": "NiRhVS4", "space_group": "Imma", "property": "orbital make-up of the electronic states", "method": {"name": "r²SCAN, with Löwdin's projections of the states", "program": "our DFT code", "known_error": "In our tests on 61 crystals, our DFT code and VASP agreed within 0.05 eV on a centre and 1 point on a share nine times in ten, but another choice of orbitals often changes a share by 10 to 60% of itself, and typically moves a centre by 0.1 eV, or by 0.3 for an early metal's d and 0.7 for a metal's p."}, "notes": ["Our DFT code projects the states on free atoms' orbitals, made orthogonal by Löwdin's method, and our own script averages over energy, so counts and shares are approximate.", "A shell's centre is the mean energy of the middle 80% of its filled states, over all its element's atoms, and its marks are the means around their 10% and 90% points. Its count includes its share of the bonds, so a formally empty shell has one too.", "Energies are from the Fermi level, and states are counted down to −12 eV, or −17 for V 3d and S 3p. A shell may have gaps between its marks, so its centre is a mean and needn't be a level. Weight in a distant band can pull a mark far out, and the centre too.", "Densities of states are of both spins, and are converged to about 5%, except beside narrow peaks and in dips. Those at the Fermi level are averaged over about 0.1 eV, so beside a steep edge they take in its tail.", "The rest of the states lies in shells that aren't named, such as most elements' outer s, or in no orbital, as between the atoms. Most metals' empty p shells aren't projected on, so their neighbours' counts and shares take in part of that weight.", "The remaining notes are on the crystal's structure and ground state.", "Without a U, r²SCAN can turn an insulating sulfide or selenide with moments into a metal, as r²SCAN did GaV₄S₈ in our tests, though most such metals had no gap in HSE06 either.", "r²SCAN can give a metal moments that are too large, or that the real one lacks, and can choose the wrong order."], "structure": {"cell": {"a": 6.683, "b": 7.107, "c": 9.749}, "sites": [["Ni", "4e", 0, 0.25, 0.632], ["Rh", "4a", 0, 0, 0], ["V", "4c", 0.25, 0.25, 0.25], ["S", "8h", 0, 0.0107, 0.2453], ["S", "8i", 0.2389, 0.25, 0.0039]], "relaxed_in": "r²SCAN", "starting_structure": "a calculated one from the Alexandria database"}, "values": {"filled_shells": {"Ni 3d": {"electrons_per_atom": 8.6, "centre_eV": -2.1, "lower_mark_eV": -4.5, "upper_mark_eV": -0.6}, "Rh 4d": {"electrons_per_atom": 7.8, "centre_eV": -2.81, "lower_mark_eV": -5.5, "upper_mark_eV": -0.8}, "V 3d": {"electrons_per_atom": 3.7, "centre_eV": -2.1, "lower_mark_eV": -6.1, "upper_mark_eV": -0.2}, "S 3p": {"electrons_per_atom": 4.6, "centre_eV": -3.95, "lower_mark_eV": -6.0, "upper_mark_eV": -1.2}}, "states_at_the_fermi_level_per_eV_per_atom": 0.55, "mean_states_per_eV_per_atom_in_ranges_from_the_fermi_level": {"−1.5 to 0 eV": 0.9, "−0.3 to 0 eV": 0.9, "0 to 0.3 eV": 0.38, "0 to 1.5 eV": 0.36}, "shares_at_the_fermi_level_percent": {"S 3p": 32, "Ni 3d": 27, "V 3d": 22, "Rh 4d": 13, "the rest": 5}, "states_at_the_fermi_level_per_eV_per_atom_of_its_element": {"Ni 3d": 1.04, "Rh 4d": 0.52, "V 3d": 0.86, "S 3p": 0.31}}, "ground_state": {"method": "r²SCAN", "program": "our DFT code", "energy_above_hull_meV_per_atom": 22, "magnetic_order": "ferrimagnetic"}, "notes_on_the_results": {"notes": ["Within 1.5 eV of the Fermi level the density of states, per eV and atom and averaged over about 0.1 eV, is highest (1.27) at the lower end of that range. Within 1.5 eV of the Fermi level it is lowest (0.22) at +1.30 eV."]}, "run_times": {"this_property": ["Our DFT code, r²SCAN single point with density of states (14 atoms, 7×7×7 k-mesh, 12×12×12 k-mesh for the density of states, spin-polarised): 1.9 min on 16 vCPUs (Intel Xeon)."]}}